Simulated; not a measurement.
{"formula": "Ba2Zn2Sb2O", "space_group": "P6_3/mmc", "property": "effective masses", "method": {"name": "r²SCAN+rVV10 without spin–orbit coupling or phonons, as the bare bands' conductivity masses, averaged over each edge's carriers at 300 K", "program": "The DFT code and BoltzTraP2 26.3.1", "known_error": "In our tests against HSE06 with spin–orbit coupling, r²SCAN's mean masses were 8% off for the electrons of 12 semiconductors and 13% off for the holes of nine, which were mostly too light."}, "notes": ["A carrier's mass is the harmonic mean over directions.", "The distance to the next band is the least at one k-point, among the states within 0.1 eV of the edge.", "Spin–orbit coupling on its heavy atoms can change the masses markedly.", "The remaining notes are on the crystal's structure and ground state.", "The gap of an oxide of Zn, Cd, In or tetravalent Sn in r²SCAN+rVV10 is often half the real one.", "With spin–orbit coupling a gap in r²SCAN+rVV10 is usually too narrow, so it needn't be nearer the real one than the gap without."], "structure": {"cell": {"a": 4.578, "c": 20.086}, "sites": [["Ba", "2a", 0, 0, 0], ["Ba", "2b", 0, 0, 0.25], ["Zn", "4f", "1/3", "2/3", 0.1493], ["Sb", "4f", "1/3", "2/3", 0.6134], ["O", "2c", "1/3", "2/3", 0.25]], "relaxed_in": "r²SCAN+rVV10", "starting_structure": "a calculated one from the Open Quantum Materials Database"}, "values": {"electron_mass_mₑ": 0.28, "electron_masses_by_direction_mₑ": {"in the ab plane": 0.22, "along c": 0.75}, "electron_density_of_states_mass_mₑ": 0.9, "effective_density_of_conduction_states_at_300_K_per_cm3": 2.1e+19, "conduction_bottom_at": "M", "distance_to_the_next_conduction_band_eV": 0.06, "hole_mass_mₑ": 0.33, "hole_masses_by_direction_mₑ": {"in the ab plane": 0.25, "along c": 0.87}, "hole_density_of_states_mass_mₑ": 0.58, "effective_density_of_valence_states_at_300_K_per_cm3": 1.1e+19, "valence_top_at": "Γ", "distance_to_the_next_valence_band_eV": 0.0}, "ground_state": {"method": "r²SCAN+rVV10", "program": "dft", "energy_above_hull_meV_per_atom": 0, "magnetic_order": "none"}, "notes_on_the_results": {"notes": ["Two bands meet at the valence top."]}, "run_times": {"this_property": ["r²SCAN+rVV10 single point with band energies, 6 runs (14 atoms, 98 k-points): from 13 s (bands at 24 k-points) to 25 s (bands at 320 k-points) on 16 vCPUs (AMD EPYC), summing to 1.9 min.", "BoltzTraP2, band interpolation and Boltzmann transport (14 atoms, 9 bands, 462 irreducible k-points): 15 s on 4 vCPUs (AMD EPYC).", "Together these used 32 vCPU-minutes."]}}